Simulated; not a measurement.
{"title": "First ligand exchange, on hydroxylated bixbyite In₂O₃(111), with 3.4 bridging OH per nm²: ZnMe₂ binds at O–H and loses Me as CH₄", "sort": "first ligand exchange", "process": "Steps of this sort occur in a precursor's half-cycle of atomic layer deposition. These molecules and this surface are one of many combinations that were calculated for comparison, and need not be a working process.", "equation": "O–H* + ZnMe₂ → O–ZnMe* + CH₄", "notation": "A star marks what is bound to the surface. Me is methyl.", "surface": "hydroxylated bixbyite In₂O₃(111), with 3.4 bridging OH per nm²", "molecules": ["ZnMe₂, dimethylzinc", "CH₄, methane"], "series": [{"series": "on several surfaces: ZnMe₂ binds at X–H and loses Me as CH₄", "what_changes": "the surface", "here": "hydroxylated bixbyite In₂O₃(111), with 3.4 bridging OH per nm²"}, {"series": "on hydroxylated bixbyite In₂O₃(111), with 3.4 bridging OH per nm²: ZnL₂ binds at O–H and loses L as HL", "what_changes": "the ligand L", "here": "Me"}], "method": {"slab": "The slab was cut from the bulk crystal, with 3 trilayers, of which the lowest is held. Water was split on it, at places that were sought with the learned potential PET-MAD and ranked in r²SCAN+rVV10. Its back has the same ending, which is held too. The cell has r²SCAN+rVV10's own lattice constants. For this record DFT relaxed all but the 49 held atoms of the slab's 138 (In₄₈H₁₂O₇₈), in a periodic cell of 14.32 by 14.32 Å at 120° (1.78 nm²) that is 27.5 Å high.", "dft": "Plane-wave PAW DFT in our DFT code, with a cutoff of 540 eV (around which the plane waves fade out), the Γ point alone, Gaussian smearing of 0.01 eV and a dipole correction. Each gas is one molecule in a box, at the same cutoff. Structures were converged on r²SCAN+rVV10's own forces, to 0.03 eV/Å unless a doubt says otherwise, by our optimiser, in which a learned potential only chooses the next point. Each energy is then a single point with a search for lower electronic states, magnetic ones included. The values in HSE06-D3(BJ), rev-vdW-DF2, RPBE and ωB97M-V are such single points on r²SCAN+rVV10's structures, and not those methods' own minima or saddles. RPBE has no dispersion term, so can put a state that dispersion binds, as it does a large adsorbed molecule, far too high.", "search": "Paths were searched with the potential PET-MAD (PET-MAD-S 1.6, learned from r²SCAN without spin), with D3(BJ) added. From 28 choices of reacting atoms it relaxed 224 poses with the bonds half made, tried to climb from 32 of them to saddles, and drove the bonds from 20 other starts, and found 35 paths, repeats included. The choices were of these sorts: at an OH bonded to two In, with that group's own hydrogen; at an OH bonded to three In, with that group's own hydrogen; at an OH bonded to three In, with the proton of a neighbour, an OH bonded to three In; at an OH bonded to three In, with the proton of a neighbour, an OH bonded to two In; at an OH bonded to two In, with the proton of a neighbour, an OH bonded to three In; at an O atom bonded to three In, with the proton of a neighbour, an OH bonded to two In; at an OH bonded to two In, with that group's own hydrogen, from a start that also touches an O atom bonded to four In; at an OH bonded to three In, with that group's own hydrogen, from a start that also touches an OH bonded to three In; and 2 more. A second learned potential made 169 further searches for saddles and relaxed 200 poses of the adsorbed gas. 10 of the lowest paths were then tried in DFT. The record gives one that runs downhill from the gas if there is one, and otherwise the lowest, preferring those without side reactions. Each saddle has a negative curvature in DFT, and was followed down on both sides. A lower path, or another reaction altogether, may exist. Any barrier between the gas and the path's start wasn't searched for in DFT.", "zero_point_terms": "They are harmonic, from the vibrations of 16 atoms at and around the reacting bonds, with all the others held. Each is for r²SCAN+rVV10's own states, and needn't suit a method whose value is between others.", "warnings": "The optimiser's points go through the program's interface for dynamics, which can warn of a trajectory's energy whenever the search jumps to an unrelated structure. A real change of electronic state at a given structure shows against its single point, and is then listed as a doubt."}, "known_errors": ["This sort of step missed our check against measurements. Against 4 measured apparent activation energies, of silanes with silica's OH and of water with Al–CH₃, with zero-point terms added, r²SCAN+rVV10 was off by 0.27 eV on average (31% of their mean size), and too low in 2. On the same structures the error was 0.26 eV (30%) in HSE06-D3(BJ), 0.28 eV (33%) in rev-vdW-DF2, 0.48 eV (56%) in RPBE. Of 5 differences over 0.3 eV between those cases, r²SCAN+rVV10 had the right sign in 3, and was off by 0.45 eV (55%) on average. One reference was measured in supercritical CO₂, and one is our slope through two measured rates. No barrier of a metal precursor, or on a nitride, was checked. As a rough test of energies, one molecule's ligand exchanges in r²SCAN+rVV10 released this share of a whole cycle's measured heat, which includes the film's condensation: 72% for Al₂O₃.", "In 97 random steps of this kind, searched with one potential, a second search with twice the tries found a path more than 0.1 eV lower, or one with no barrier, in 16, where barriers averaged 0.9 eV. Three slower ones hadn't ended, and neither search can find a mechanism that wasn't among its routes.", "On our structures, mostly of non-metals, VASP's single points repeated 133 of r²SCAN+rVV10's barriers to 0.008 eV on average (1% of their mean size), and 159 reaction energies to 0.012 eV (1%). A finer k-mesh moved such values by under 0.01 eV on average (under 1%), and by 0.17 eV at most.", "Energies are electronic ones, extrapolated to no smearing, with no zero-point, thermal or entropy terms and no spin–orbit coupling. They hold for this slab and coverage, and the slab's size wasn't varied for this case."], "reacting_bonds": {"site_and_mechanism": "at an OH bonded to two In, with that group's own hydrogen, from a start that also touches an O atom bonded to three In", "bonds_to_form": ["H137–C140", "Zn139–O132"], "bonds_to_break": ["O132–H137", "Zn139–C140"], "pairs_that_the_search_drew_together": ["Zn139–O126"]}, "outcome": "Two saddles were found on the path.", "values": [{"quantity": "barrier", "definition": "The energy of saddle 2 less that of intermediate 1. It's the path's largest rise from a minimum to a later saddle.", "eV": {"r²SCAN+rVV10": 0.85, "HSE06-D3(BJ)": 0.97, "rev-vdW-DF2": 0.81, "RPBE": 0.83, "ωB97M-V": 1.08}, "agreement": "The slab's 4 methods with dispersion span 0.27 eV, or 32% of r²SCAN+rVV10's value.", "zero_point_term_to_add_eV": {"r²SCAN+rVV10": -0.14}}, {"quantity": "saddle's energy from the gas", "definition": "The energy of saddle 2 less that of the reactants apart. It's negative where the saddle lies below the gas's level.", "eV": {"r²SCAN+rVV10": -0.28, "HSE06-D3(BJ)": -0.27, "rev-vdW-DF2": 0.0, "RPBE": 0.92, "ωB97M-V": 0.01}, "agreement": "The slab's 4 methods with dispersion lie on both sides of zero, and span 0.29 eV, or 104% of r²SCAN+rVV10's value. RPBE, without dispersion, has the opposite sign to r²SCAN+rVV10.", "zero_point_term_to_add_eV": {"r²SCAN+rVV10": -0.07}}, {"quantity": "reverse barrier", "definition": "The energy of saddle 2 less that of the path's end. It's the largest such rise on the way back from the path's end.", "eV": {"r²SCAN+rVV10": 0.8, "HSE06-D3(BJ)": 0.85, "rev-vdW-DF2": 0.82, "RPBE": 0.92, "ωB97M-V": 0.91}, "agreement": "The slab's 4 methods with dispersion span 0.11 eV, or 14% of r²SCAN+rVV10's value.", "zero_point_term_to_add_eV": {"r²SCAN+rVV10": -0.12}}, {"quantity": "largest rise", "definition": "Each method's own largest rise from one state to a later one, between the reactants and the products, among the states that it calculated. In r²SCAN+rVV10 it's from intermediate 1 to saddle 2.", "eV": {"r²SCAN+rVV10": 0.85, "HSE06-D3(BJ)": 0.97, "rev-vdW-DF2": 0.81, "RPBE": 0.93, "ωB97M-V": 1.08}, "agreement": "The slab's 4 methods with dispersion span 0.27 eV, or 32% of r²SCAN+rVV10's value.", "zero_point_term_to_add_eV": {"r²SCAN+rVV10": -0.14}}, {"quantity": "adsorption energy", "definition": "The energy of the adsorbed complex less that of the reactants apart. It's negative where the gas binds, before it reacts. Only places near the reacting sites were searched.", "eV": {"r²SCAN+rVV10": -1.06, "HSE06-D3(BJ)": -1.06, "rev-vdW-DF2": -0.71, "RPBE": 0.21, "ωB97M-V": -1.02}, "agreement": "The slab's 4 methods with dispersion agree on the sign, and span 0.35 eV, or 33% of r²SCAN+rVV10's value. RPBE, without dispersion, has the opposite sign to r²SCAN+rVV10.", "zero_point_term_to_add_eV": {"r²SCAN+rVV10": 0.03}}, {"quantity": "reaction energy", "definition": "The energy of the products apart less that of the reactants apart. It's negative where the step releases energy. The surface after was relaxed from this path's end, and may not be in its lowest form.", "eV": {"r²SCAN+rVV10": -0.79, "HSE06-D3(BJ)": -0.83, "rev-vdW-DF2": -0.63, "RPBE": -0.17, "ωB97M-V": -0.62}, "agreement": "The slab's 4 methods with dispersion agree on the sign, and span 0.21 eV, or 27% of r²SCAN+rVV10's value. RPBE, without dispersion, has the same sign as r²SCAN+rVV10.", "zero_point_term_to_add_eV": {"r²SCAN+rVV10": 0.03}}, {"quantity": "reaction energy to the lowest product found", "definition": "The same equation's energy, to the lowest product of a separate search over sites and conformers, which a learned potential proposed and DFT relaxed. No path to that product was calculated. This case's series take this value. Its route or site, before it relaxed: at an OH bonded to three In, with the proton of a neighbour, an OH bonded to two In. In it O128 is bonded to Zn139, In108, In105 and In115; O130 is bonded to H134, Zn139 and In115; H134 is bonded to O130; Zn139 is bonded to O128, C144 and O130.", "eV": {"r²SCAN+rVV10": -1.44, "HSE06-D3(BJ)": -1.47, "rev-vdW-DF2": -1.26, "RPBE": -0.99, "ωB97M-V": -1.34}, "agreement": "The slab's 4 methods with dispersion agree on the sign, and span 0.21 eV, or 15% of r²SCAN+rVV10's value. RPBE, without dispersion, has the same sign as r²SCAN+rVV10."}, {"quantity": "reaction energy before anything leaves", "definition": "The energy of the path's end less that of the reactants apart.", "eV": {"r²SCAN+rVV10": -1.08, "HSE06-D3(BJ)": -1.12, "rev-vdW-DF2": -0.82, "RPBE": 0.0, "ωB97M-V": -0.91}, "agreement": "The slab's 4 methods with dispersion agree on the sign, and span 0.30 eV, or 28% of r²SCAN+rVV10's value.", "zero_point_term_to_add_eV": {"r²SCAN+rVV10": 0.05}}, {"quantity": "desorption energy of what leaves", "definition": "The energy of the products apart less that of the path's end. It includes the surface's relaxation afterwards, and no barrier to it was searched for.", "eV": {"r²SCAN+rVV10": 0.28, "HSE06-D3(BJ)": 0.29, "rev-vdW-DF2": 0.19, "RPBE": -0.17, "ωB97M-V": 0.29}, "agreement": "The slab's 4 methods with dispersion agree on the sign, and span 0.10 eV, or 36% of r²SCAN+rVV10's value. RPBE, without dispersion, has the opposite sign to r²SCAN+rVV10.", "zero_point_term_to_add_eV": {"r²SCAN+rVV10": -0.02}}], "rate_constants": {"about": "log₁₀ of rates in s⁻¹ over one saddle at one site, by harmonic transition-state theory. Each takes its method's energies, and r²SCAN+rVV10's quantum vibrations of the atoms that the zero-point terms cover, with those under 50 cm⁻¹ raised to that. The spread is that of the methods with dispersion. It isn't the whole error, since tunnelling, other paths, anharmonic motion and the other atoms' entropy are left out. None is given where a barrier is too low for the theory, or from a molecule that the method binds by under 3kT. They haven't been checked against measurements, and aren't rates of growth or etching.", "tables": [{"of": "From the gas over saddle 2. It's for a free site and an ideal gas at 1 Torr, and holds while adsorbed molecules mostly desorb again. None is given where they would mostly fill the site.", "rates": [{"celsius": 100, "log10_per_second": {"r²SCAN+rVV10": null, "HSE06-D3(BJ)": null, "rev-vdW-DF2": 2.4, "RPBE": -10.1, "ωB97M-V": null}}, {"celsius": 200, "log10_per_second": {"r²SCAN+rVV10": null, "HSE06-D3(BJ)": null, "rev-vdW-DF2": 2.3, "RPBE": -7.6, "ωB97M-V": 2.2}}, {"celsius": 300, "log10_per_second": {"r²SCAN+rVV10": null, "HSE06-D3(BJ)": 4.6, "rev-vdW-DF2": 2.2, "RPBE": -5.9, "ωB97M-V": 2.2}}, {"celsius": 400, "log10_per_second": {"r²SCAN+rVV10": 4.4, "HSE06-D3(BJ)": 4.3, "rev-vdW-DF2": 2.2, "RPBE": -4.7, "ωB97M-V": 2.2}, "spread_in_decades": 2.2}]}, {"of": "From intermediate 1 over saddle 2.", "rates": [{"celsius": 100, "log10_per_second": {"r²SCAN+rVV10": 3.4, "HSE06-D3(BJ)": 1.8, "rev-vdW-DF2": 4.0, "RPBE": null, "ωB97M-V": 0.4}, "spread_in_decades": 3.6}, {"celsius": 200, "log10_per_second": {"r²SCAN+rVV10": 5.5, "HSE06-D3(BJ)": 4.3, "rev-vdW-DF2": 6.0, "RPBE": null, "ωB97M-V": 3.1}, "spread_in_decades": 2.9}, {"celsius": 300, "log10_per_second": {"r²SCAN+rVV10": 6.9, "HSE06-D3(BJ)": 5.8, "rev-vdW-DF2": 7.3, "RPBE": null, "ωB97M-V": 4.9}, "spread_in_decades": 2.4}, {"celsius": 400, "log10_per_second": {"r²SCAN+rVV10": 7.9, "HSE06-D3(BJ)": 7.0, "rev-vdW-DF2": 8.2, "RPBE": null, "ωB97M-V": 6.2}, "spread_in_decades": 2.0}]}, {"of": "Backwards from the path's end over saddle 2. The molecule can desorb instead, so this doesn't rank gases by how readily they react.", "rates": [{"celsius": 100, "log10_per_second": {"r²SCAN+rVV10": 2.7, "HSE06-D3(BJ)": 1.9, "rev-vdW-DF2": 2.3, "RPBE": null, "ωB97M-V": 1.1}, "spread_in_decades": 1.6}, {"celsius": 200, "log10_per_second": {"r²SCAN+rVV10": 4.6, "HSE06-D3(BJ)": 3.9, "rev-vdW-DF2": 4.3, "RPBE": null, "ωB97M-V": 3.3}, "spread_in_decades": 1.3}, {"celsius": 300, "log10_per_second": {"r²SCAN+rVV10": 5.8, "HSE06-D3(BJ)": 5.3, "rev-vdW-DF2": 5.6, "RPBE": null, "ωB97M-V": 4.8}, "spread_in_decades": 1.0}, {"celsius": 400, "log10_per_second": {"r²SCAN+rVV10": 6.7, "HSE06-D3(BJ)": 6.2, "rev-vdW-DF2": null, "RPBE": null, "ωB97M-V": 5.8}}]}]}, "states": {"about": "All of these are r²SCAN+rVV10's, unless a key names another method. An atom's number is its place in the cell, and a bonded neighbour is any atom within about 1.3 times the sum of the covalent radii, which at a saddle can be a mere contact. Energies count from the surface before the step, with any arriving gas far away. An imaginary wavenumber is from DFT's curvature along a direction that the optimiser's model gave, so its size is a lower limit. Stiff vibrations are the harmonic ones above 1300 cm⁻¹, of the atoms around the reacting bonds alone. A slab's gap and edges are those of the whole thin slab at its k-points, surface states and underside included, so they aren't the material's own. Where a molecule has no bound empty level, its LUMO is a state of its box. The dipole is the whole cell's, and is positive where its positive end is on top.", "in_order": [{"state": "the surface before the step", "is": "a minimum", "lengths_Å": {"O132–H137": 0.96}, "stiff_vibrations_per_cm": [3834], "bonded_neighbours_Å": {"O126": "In106 2.12, In113 2.13, In117 2.17", "O132": "H137 0.96, In117 2.24, In110 2.29", "H137": "O132 0.96"}, "bader_charges_e": {"O126": -1.26, "O132": -1.25, "H137": 0.55}, "gap_eV": {"r²SCAN+rVV10": 1.77, "HSE06-D3(BJ)": 2.74}, "band_edges_from_the_vacuum_eV": {"r²SCAN+rVV10": {"highest_filled": -5.77, "lowest_empty": -4.0}, "HSE06-D3(BJ)": {"highest_filled": -6.43, "lowest_empty": -3.69}}, "dipole_e_Å": 0.02}, {"state": "the arriving gas", "is": "a molecule of ZnC₂H₆", "lengths_Å": {"Zn139–C140": 1.91}, "bonded_neighbours_Å": {"Zn139": "C144 1.91, C140 1.91", "C140": "H143 1.09, H142 1.09, H141 1.09, Zn139 1.91"}, "bader_charges_e": {"Zn139": 0.8, "C140": -0.37}, "homo_lumo_gap_eV": {"r²SCAN+rVV10": 5.9, "HSE06-D3(BJ)": 6.17}}, {"state": "the adsorbed complex", "is": "a minimum off the path, the lowest that was found with the gas whole, which may lie at another site", "energy_eV": -1.06, "lengths_Å": {"Zn139–C140": 1.95, "Zn139–O119": 2.14, "Zn139–In104": 3.03}, "bonded_neighbours_Å": {"In104": "O99 2.07, O119 2.15, O101 2.19, O80 2.20, O96 2.22", "O119": "Zn139 2.14, In104 2.15, In105 2.17, In110 2.20", "Zn139": "C140 1.95, C144 1.98, O119 2.14", "C140": "H142 1.09, H141 1.09, H143 1.10, Zn139 1.95"}, "bader_charges_e": {"In104": 1.91, "O119": -1.27, "Zn139": 0.89, "C140": -0.38, "sum over the atoms from the gas": -0.02}, "gap_eV": {"r²SCAN+rVV10": 1.64, "HSE06-D3(BJ)": 2.44}, "dipole_e_Å": -0.17, "other_bonds_since_the_reactants": "O119–Zn139 formed"}, {"state": "the path's start", "is": "a minimum", "energy_eV": -0.75, "lengths_Å": {"H137–C140": 2.8, "Zn139–O132": 2.06, "O132–H137": 0.96, "Zn139–C140": 2.01, "Zn139–O126": 3.38}, "other_bonds_since_the_reactants": "In110–C140 and In113–Zn139 formed, and In110–O132 parted"}, {"state": "saddle 1", "is": "a saddle", "energy_eV": -0.52, "lengths_Å": {"H137–C140": 2.53, "Zn139–O132": 1.88, "O132–H137": 0.96, "Zn139–C140": 2.49, "Zn139–O126": 2.77}, "angles_deg": {"O132–H137–C140": 108, "Zn139–C140–H137": 57, "H137–O132–Zn139": 109, "C140–Zn139–O132": 84}, "imaginary_wavenumber_per_cm": 85, "bonded_neighbours_Å": {"O126": "In106 2.11, In113 2.14, In117 2.20", "O132": "H137 0.96, Zn139 1.88, In117 2.20", "H137": "O132 0.96", "Zn139": "O132 1.88, C144 1.93, In113 3.01", "C140": "H141 1.09, H143 1.09, H142 1.10, In110 2.31"}, "bader_charges_e": {"O126": -1.27, "O132": -1.23, "H137": 0.57, "Zn139": 1.0, "C140": -0.42}, "gap_eV": {"r²SCAN+rVV10": 1.56, "HSE06-D3(BJ)": 2.37}, "dipole_e_Å": -0.06, "other_bonds_since_the_reactants": "In110–C140 and In113–Zn139 formed, and In110–O132 parted"}, {"state": "intermediate 1", "is": "a minimum", "energy_eV": -1.14, "lengths_Å": {"H137–C140": 2.32, "Zn139–O132": 1.99, "O132–H137": 0.96, "Zn139–C140": 4.28, "Zn139–O126": 1.92}, "bonded_neighbours_Å": {"O126": "Zn139 1.92, In106 2.14, In113 2.19, In117 2.35", "O132": "H137 0.96, Zn139 1.99, In117 2.17", "H137": "O132 0.96", "Zn139": "C144 1.92, O126 1.92, O132 1.99", "C140": "H141 1.09, H142 1.09, H143 1.09, In110 2.21"}, "bader_charges_e": {"O126": -1.29, "O132": -1.26, "H137": 0.59, "Zn139": 1.02, "C140": -0.35}, "gap_eV": {"r²SCAN+rVV10": 1.3, "HSE06-D3(BJ)": 2.03}, "dipole_e_Å": -0.28, "other_bonds_since_the_reactants": "In110–C140 formed, and In110–O132 parted"}, {"state": "saddle 2", "is": "a saddle", "energy_eV": -0.28, "lengths_Å": {"H137–C140": 1.35, "Zn139–O132": 1.86, "O132–H137": 1.3, "Zn139–C140": 3.84, "Zn139–O126": 2.1}, "angles_deg": {"O132–H137–C140": 158, "Zn139–C140–H137": 31, "H137–O132–Zn139": 122, "C140–Zn139–O132": 36}, "imaginary_wavenumber_per_cm": 1270, "bonded_neighbours_Å": {"O126": "Zn139 2.10, In106 2.11, In113 2.14, In117 2.34", "O132": "Zn139 1.86, In117 2.08", "H137": "C140 1.35", "Zn139": "O132 1.86, O126 2.10, C144 1.93", "C140": "H142 1.09, H143 1.09, H141 1.10, H137 1.35, In110 2.49"}, "bader_charges_e": {"O126": -1.29, "O132": -1.24, "H137": 0.43, "Zn139": 1.0, "C140": -0.43}, "gap_eV": {"r²SCAN+rVV10": 1.29, "HSE06-D3(BJ)": 2.06}, "dipole_e_Å": -0.4, "other_bonds_since_the_reactants": "In110–C140 formed, and In110–O132 parted"}, {"state": "the path's end", "is": "a minimum", "energy_eV": -1.08, "lengths_Å": {"H137–C140": 1.09, "Zn139–O132": 1.82, "O132–H137": 2.37, "Zn139–C140": 4.17, "Zn139–O126": 2.18}, "bonded_neighbours_Å": {"O126": "In113 2.11, In106 2.12, In117 2.29, Zn139 2.18", "O132": "Zn139 1.82, In117 2.04", "H137": "C140 1.09", "Zn139": "O132 1.82, O126 2.18, C144 1.92", "C140": "H142 1.09, H143 1.09, H141 1.09, H137 1.09"}, "bader_charges_e": {"O126": -1.29, "O132": -1.24, "H137": 0.04, "Zn139": 0.99, "C140": -0.07}, "gap_eV": {"r²SCAN+rVV10": 1.47, "HSE06-D3(BJ)": 2.4}, "dipole_e_Å": -0.56, "other_bonds_since_the_reactants": "In110–O132 and In117–O127 parted"}, {"state": "the surface after the step", "is": "a minimum", "lengths_Å": {"Zn139–O132": 1.82, "Zn139–O126": 2.2}, "stiff_vibrations_per_cm": [1454, 1459, 3014, 3088, 3094], "bonded_neighbours_Å": {"O126": "In113 2.11, In106 2.12, In117 2.29, Zn139 2.20", "O132": "Zn139 1.82, In117 2.04", "Zn139": "O132 1.82, O126 2.20, C144 1.92"}, "bader_charges_e": {"O126": -1.29, "O132": -1.24, "Zn139": 0.99}, "gap_eV": {"r²SCAN+rVV10": 1.43, "HSE06-D3(BJ)": 2.35}, "band_edges_from_the_vacuum_eV": {"r²SCAN+rVV10": {"highest_filled": -6.06, "lowest_empty": -4.63}, "HSE06-D3(BJ)": {"highest_filled": -6.72, "lowest_empty": -4.37}}, "dipole_e_Å": -0.64, "other_bonds_since_the_reactants": "In110–O132 and In117–O127 parted"}, {"state": "the leaving gas", "is": "a molecule of CH₄", "lengths_Å": {"H137–C140": 1.09}, "bonded_neighbours_Å": {"H137": "C140 1.09", "C140": "H143 1.09, H137 1.09, H141 1.09, H142 1.09"}, "bader_charges_e": {"H137": 0.0, "C140": 0.02}, "homo_lumo_gap_eV": {"r²SCAN+rVV10": 9.74, "HSE06-D3(BJ)": 10.18}}]}, "structures": {"about": "Positions in Å of the reacting groups and the atoms that hold them, with the vacuum along +z. The slab is periodic in its plane, so two bonded atoms may be printed a cell apart. The minima and saddles are r²SCAN+rVV10's.", "the path's start": "In106 3.50 -0.13 14.06; In110 3.63 6.20 14.34; In113 5.26 3.16 14.53; In117 1.86 2.78 14.43; O126 3.72 1.76 14.87; O132 1.85 3.59 16.41; H137 1.15 4.24 16.50; Zn139 3.64 4.52 16.82; C140 2.91 6.38 16.92; H141 3.60 7.22 16.99; H142 2.57 6.16 17.94; H143 2.01 6.72 16.39; C144 4.98 3.25 17.48; H145 4.85 2.22 17.16; H146 6.02 3.54 17.32; H147 4.81 3.27 18.56", "saddle 1": "In106 3.51 -0.11 14.09; In110 3.58 6.14 14.48; In113 5.28 3.15 14.48; In117 1.83 2.76 14.37; O126 3.71 1.79 14.98; O132 1.78 3.44 16.46; H137 1.26 4.25 16.55; Zn139 3.58 3.82 16.87; C140 2.87 6.20 16.68; H141 3.28 7.20 16.82; H142 3.17 5.68 17.61; H143 1.78 6.29 16.69; C144 5.28 3.43 17.70; H145 5.79 2.57 17.25; H146 5.93 4.30 17.63; H147 5.09 3.19 18.75", "saddle 2": "In106 3.51 -0.13 14.08; In110 3.57 6.11 14.40; In113 5.27 3.18 14.45; In117 1.82 2.85 14.38; O126 3.79 1.75 15.00; O132 2.12 3.50 16.33; H137 2.58 4.71 16.31; Zn139 3.14 2.08 16.96; C140 2.94 5.92 16.80; H141 3.20 6.95 16.53; H142 3.73 5.58 17.47; H143 2.00 6.01 17.34; C144 3.71 0.74 18.22; H145 4.20 -0.08 17.67; H146 4.43 1.15 18.92; H147 2.88 0.33 18.80", "the path's end": "In106 3.51 -0.12 14.08; In110 3.68 6.21 14.23; In113 5.30 3.21 14.47; In117 1.89 2.85 14.36; O126 3.83 1.78 14.95; O132 1.65 2.87 16.39; H137 2.47 5.08 16.67; Zn139 2.95 1.72 16.95; C140 3.01 5.87 17.20; H141 2.84 6.86 16.75; H142 4.08 5.66 17.21; H143 2.64 5.89 18.22; C144 3.87 0.42 18.03; H145 4.39 -0.30 17.39; H146 4.62 0.92 18.64; H147 3.21 -0.12 18.71"}, "run_times": ["search for the step's paths with the learned potential PET-MAD and D3(BJ) (147 atoms): 7,887 s on 16 vCPUs (AMD EPYC).", "first guesses at the step's saddles with the learned potential PET-MAD and D3(BJ) (147 atoms): 605 s on 16 vCPUs (AMD EPYC).", "searches for saddles and their ends with a learned potential, and not DFT, 3 runs (147 atoms): 26 to 225 s each on one shared H100.", "turning groups about their bonds, with no energies: 2 s on 4 vCPUs (AMD EPYC).", "relaxations with a learned potential, and not DFT, 2 runs (142 to 147 atoms): 33 to 39 s each on one shared H100.", "checks of the proposed structures with the learned potential PET-MAD and D3(BJ), 2 runs (147 atoms): 64 to 409 s each on 8 vCPUs (AMD EPYC).", "r²SCAN+rVV10 relaxation in our DFT code, with the learned potential PET-MAD choosing the steps, 8 runs (138 to 147 atoms): 72 to 378 s each on 16 vCPUs (AMD EPYC, Intel Xeon).", "r²SCAN+rVV10 single point in our DFT code, with a search for lower electronic states, 13 runs (138 to 147 atoms): 74 to 331 s each on 16 vCPUs (AMD EPYC, Intel Xeon).", "r²SCAN+rVV10 relaxation of a molecule in our DFT code, with the learned potential PET-MAD choosing the steps, 3 runs (5 to 9 atoms): 16 to 23 s each on 8 vCPUs (AMD EPYC).", "r²SCAN+rVV10 single point of a molecule in our DFT code, with a search for lower electronic states, 3 runs (5 to 9 atoms): 19 to 35 s each on 8 vCPUs (AMD EPYC).", "r²SCAN+rVV10 search for saddles and their ends in our DFT code, with the learned potential PET-MAD choosing the steps (147 atoms): 8,238 s on 16 vCPUs (Intel Xeon).", "search for the lowest product with the learned potential PET-MAD and D3(BJ) (147 atoms): 735 s on 16 vCPUs (AMD EPYC).", "rev-vdW-DF2 single point in our DFT code, with a search for lower electronic states, 2 runs (138 to 142 atoms): 68 to 137 s each on 16 vCPUs (AMD EPYC, Intel Xeon).", "RPBE single point in our DFT code, with a search for lower electronic states, 2 runs (138 to 142 atoms): 53 to 54 s each on 16 vCPUs (AMD EPYC).", "HSE06-D3(BJ) single point in our DFT code, with a search for lower electronic states (142 atoms): 20 s on one H100.", "ωB97M-V single point in our DFT code, with a search for lower electronic states (142 atoms): 43 s on one H100.", "rev-vdW-DF2 single point of a molecule in our DFT code, with a search for lower electronic states, 2 runs (5 to 9 atoms): 19 to 28 s each on 8 vCPUs (AMD EPYC).", "RPBE single point of a molecule in our DFT code, with a search for lower electronic states, 2 runs (5 to 9 atoms): 8 to 10 s each on 8 vCPUs (AMD EPYC).", "HSE06-D3(BJ) single point of a molecule in our DFT code, with a search for lower electronic states, 2 runs (5 to 9 atoms): 16 to 17 s each on 8 vCPUs (AMD EPYC).", "ωB97M-V single point of a molecule in our DFT code, with a search for lower electronic states, 2 runs (5 to 9 atoms): 41 to 50 s each on 8 vCPUs (AMD EPYC).", "HSE06-D3(BJ) single point in our DFT code, with a search for lower electronic states (138 atoms): 20 s on one H200.", "ωB97M-V single point in our DFT code, with a search for lower electronic states (138 atoms): 40 s on one H200.", "rev-vdW-DF2 single points on 6 structures in our DFT code, with a search for lower electronic states (147 atoms): 673 s on 16 vCPUs (Intel Xeon).", "RPBE single points on 6 structures in our DFT code, with a search for lower electronic states (147 atoms): 334 s on 16 vCPUs (AMD EPYC).", "HSE06-D3(BJ) single points on 6 structures in our DFT code, with a search for lower electronic states (147 atoms): 154 s on one H100.", "ωB97M-V single points on 6 structures in our DFT code, with a search for lower electronic states (147 atoms): 249 s on one H100.", "r²SCAN+rVV10 force constants by finite differences in our DFT code, 7 runs (138 to 147 atoms): 1,151 to 3,682 s each on 16 vCPUs (AMD EPYC, Intel Xeon).", "r²SCAN+rVV10 force constants by finite differences in our DFT code, 2 runs (5 to 9 atoms): 90 to 327 s each on 8 vCPUs (AMD EPYC, Intel Xeon)."]}